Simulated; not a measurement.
{"formula": "Ba2MnPtO6", "space_group": "P-3m1", "property": "dielectric response", "method": {"name": "r²SCAN+U (U = 1.7 eV on Mn) finite displacements for the vibrations and the Born charges, by forces and Berry phases, and HSE06 perturbation theory for the electronic permittivity, at 0 K, in its magnetic order and averaged over that order's domains", "program": "dft", "known_error": "In our tests of this method on magnetic insulators in which HSE06 gave a value, most of them with a U, the electronic permittivity was typically 5% from the measured one (12 crystals, whose mean errors reached 10%), and the static one typically 7% (15, many measured at room temperature, whose mean errors reached 21%)."}, "notes": ["Perturbation theory here doesn't take r²SCAN with spin, so the electronic permittivity is HSE06's, on the same structure.", "The indices and the reflectance, at normal incidence, hold well below the gap and above the vibrations, and the polarisability is by Clausius and Mossotti's relation. A single permittivity is a mean over directions, and the single index and the reflectance follow from the mean electronic permittivity. The principal indices are listed lowest first, and the birefringence is their spread.", "Tensors have x along a and y in the plane of a and b, and a Born tensor is that of the atom at its site's listed position, with a row for each direction of the field.", "The listed frequencies are harmonic, at Γ and transverse, with each degenerate set given once, and a negative one is imaginary. Stability away from Γ wasn't calculated.", "The values leave out spin–orbit coupling.", "The remaining notes are on the crystal's structure and ground state.", "In our tests on oxides, the gap in r²SCAN with a U missed measured ones by 0.5 eV on average, and was about as often too wide as too narrow.", "r²SCAN+U can choose the wrong magnetic order, or give one to a crystal that really has none."], "structure": {"cell": {"a": 5.712, "c": 5.12}, "sites": [["Ba", "2d", "1/3", "2/3", 0.2364], ["Mn", "1a", 0, 0, 0], ["Pt", "1b", 0, 0, 0.5], ["O", "6i", 0.1511, 0.8489, 0.7667]], "relaxed_in": "r²SCAN+U (U = 1.7 eV on Mn)", "starting_structure": "a calculated one from the Alexandria database"}, "values": {"static_permittivity": null, "electronic_permittivity": 4.57, "ionic_permittivity": null, "refractive_index": 2.14, "principal_refractive_indices": [1.944, 1.944, 2.478], "birefringence": 0.533, "reflectance_below_the_gap": 0.131, "electronic_polarisability_Å3_per_formula_unit": 18.8, "static_permittivity_tensor": null, "electronic_permittivity_tensor": [[3.78, 0, 0], [0, 3.78, 0], [0, 0, 6.14]], "born_charges_e": [{"site": "Ba", "mean": 3.0, "tensor": [[3.21, 0, 0], [0, 3.21, 0], [0, 0, 2.59]]}, {"site": "Mn", "mean": 3.61, "tensor": [[2.05, 0, 0], [0, 2.05, 0], [0, 0, 6.73]]}, {"site": "Pt", "mean": 2.3, "tensor": [[1.28, 0, 0], [0, 1.28, 0], [0, 0, 4.33]]}, {"site": "O", "mean": -1.99, "tensor": [[-1.84, 0.37, -0.05], [0.37, -1.42, 0.03], [-0.14, 0.08, -2.7]]}], "infrared_active_frequencies_cm-1": [-37, 109, 225, 377, 380, 417, 438, 580, 622], "permittivity_that_each_adds": null, "other_optical_frequencies_cm-1": [60, 109, 136, 294, 312, 436, 522, 559, 636], "highest_polar_longitudinal_frequency_cm-1": 650}, "ground_state": {"method": "r²SCAN+U", "program": "dft", "energy_above_hull_meV_per_atom": 16, "magnetic_order": "antiferromagnetic"}, "notes_on_the_results": {"notes": ["The static permittivity is too unsure to count as a result. A vibration at Γ is imaginary, at 37i cm⁻¹, so in r²SCAN+U the crystal would distort, unless zero-point motion or heat holds it. The ions' response holds only at a minimum. Moving the atoms along the vibration at 37i cm⁻¹ would lower the space group to P3m1. From the electrons and the real vibrations alone, the static permittivity would be 12.6 in the plane of a and b and 12.5 along c, with a mean of 12.5. That leaves out a polar vibration that came out imaginary or at zero, so a real crystal's value may be far higher for a field along that vibration's dipole.", "The lowest optical vibration's kinetic energy is 56% Ba, 24% Pt and 14% O, and the highest one's 100% O.", "The structure's symmetry forbids piezoelectricity.", "For comparison, the crystal was relaxed again and calculated wholly in PBEsol, with a U of 3.9 eV on Mn. Its volume there is 0.9% smaller, and its space group is C2/m. Its gap on the k-mesh is then 1.91 eV. That gives a mean electronic permittivity of 5.28 and a static one of 18.8, with the lowest vibration at 54 cm⁻¹. That relaxation, and any run in PBEsol with phonons or Berry phases, count in this record's times, but not in its values."]}, "run_times": {"this_property": ["r²SCAN+U finite-difference Γ-point phonons with their ground state (20 atoms, 48 k-points, spin-polarised): 7.2 min on 16 vCPUs (Intel Xeon).", "r²SCAN+U single point with Berry-phase polarisation, 19 runs (20 atoms, 5×5×5 k-mesh, spin-polarised): 18 to 88 s each on 16 vCPUs, summing to 18 min.", "HSE06 single point (20 atoms, 18 k-points, spin-polarised): 41 s on 16 vCPUs (Intel Xeon).", "HSE06 DFPT permittivity and Born charges with their ground state (20 atoms, 18 k-points, further k-points of its own for the field's response, spin-polarised): 4.6 min on 32 vCPUs (Intel Xeon).", "PBEsol+U single point (20 atoms, 36 k-points, spin-polarised): 22 s on 4 vCPUs (Intel Xeon).", "PBEsol+U single point (20 atoms, 160 k-points, spin-polarised): 28 s on 16 vCPUs (Intel Xeon).", "PBEsol+U relaxation, 2 runs (20 atoms, spin-polarised): 11 s (32 k-points, 2 steps) and 23 s (36 k-points, 9 steps) on 16 vCPUs (Intel Xeon).", "PBEsol+U single point with band energies, 3 runs (20 atoms, 160 k-points, spin-polarised): from 39 s (bands at 58 k-points) to 54 s (bands at 86 k-points) on 16 vCPUs (Intel Xeon), summing to 2.3 min.", "PBEsol+U DFPT Γ-point phonons, permittivity and Born charges with their ground state (20 atoms, 60 k-points, further k-points of its own for the field's response, spin-polarised): 3.6 min on 16 vCPUs (Intel Xeon).", "Together these used 11 vCPU-hours."]}}